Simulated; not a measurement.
{"material": "amorphous Ge₂₈Sb₂₇Te₃₉Se₆", "nominal_atomic_percent": {"Ge": 28.0, "Sb": 27.0, "Se": 6.0, "Te": 39.0}, "how_its_cells_were_made": "A learned potential (a NEP) cooled 6 melts of about 100 atoms (starting temperature 1200 K) at 0.7 to 2.1 K/ps, under 0.3 GPa, and another, PET-MAD, annealed them. VASP, in r²SCAN+rVV10 without spin, then relaxed each glass's atoms and volume at 0 K. The melts were cooled under a load, which was chosen to bring six trial glasses near their measured densities. So fast a quench leaves more disorder than a real glass has, and the composition may really crystallise or unmix.", "cells": 6, "density": {"method": "The volume that VASP's r²SCAN+rVV10 gave after the learned potential's quench.", "known_error": "It was about 4% under the measured density in 32 chalcogenide glasses and films.", "g_per_cm3": 5.66}, "thermal_conductivity": {"method": "Calculated by the harmonic theory of Allen and Feldman, in r²SCAN+rVV10 without spin, by our plane-wave PAW DFT code. That relaxed each cell's atoms again at its volume, to 0.003 eV/Å, and found its force constants by perturbation theory, at 300 eV and Γ. They were interpolated to 4×4×4 wavevectors. The long-ranged forces of the Born charges are left out in every cell, where the filled and empty levels at that k-point, which may be a defect's, lie within 0.5 eV, and the levels there are smeared by 0.05 eV. A mode's diffusivity sums its couplings to the others by the heat flux, and we gave that sum's delta function a Gaussian's standard deviation of 0.29 to 0.33 meV, which is four spacings of the lower half of the modes. The modes have Bose–Einstein statistics, and the structure is frozen at every temperature. Anharmonicity, the long free paths of sound waves, any electrons' heat and a film's interfaces are left out.", "known_error": "It usually reads low, and it failed its check on changes. For about 35 chalcogenide glasses and films at room temperature, it gave a median of about 0.75 of the measured value, and 0.6 to 1.15 for eight in ten. Most bulk selenides read about 0.7, as did Ge₂Sb₂Te₅, the best-measured film, while one laboratory's films and two Te-rich glasses mostly read high. It followed the changes among bulk Ge–Ga–Se glasses, but among like tellurides it did worse than assuming none. Other temperatures are unchecked, and many such glasses soften or crystallise below 600 K.", "numerical_tests": "In tests on about ten chalcogenide cells, another k-point moved the value at 300 K by up to 4%, and the recommended 500 eV by about 1% at most. Leaving out the Born charges' forces lowered it by 2 to 6%. VASP's force constants, with our own sum, gave 7% more in one cell. Twice the atoms moved GeSe₂'s by −1 ± 3%.", "cautions": ["Some of these results are doubtful; see the notes after them."], "at_300_k_w_per_m_k": 0.165, "its_standard_error_over_the_cells": 0.009, "by_cell_at_300_k_w_per_m_k": {"1": 0.15, "2": 0.17, "3": 0.163, "4": 0.151, "5": 0.149, "6": 0.208}, "thermal_diffusivity_at_300_k_mm2_per_s": 0.13, "by_temperature_w_per_m_k": {"100 K": 0.155, "150 K": 0.161, "200 K": 0.163, "250 K": 0.164, "300 K": 0.165, "400 K": 0.166, "500 K": 0.166, "600 K": 0.166}, "notes_on_the_results": {"cautions": ["In cells 2, 4 and 6, some interpolated modes away from Γ are imaginary, and are left out.", "In cells 2 and 6, halving or doubling the Gaussian changes the value at 300 K by 10 to 28%.", "In cells 2 and 6, halving or doubling the Gaussian changes the value at 100 K by 11 to 30%."]}}, "minimum_thermal_conductivity": {"method": "Cahill and Pohl's formula, for comparison, with the speeds of sound from Voigt's averages of VASP's r²SCAN+rVV10 elastic constants. For those a learned potential proposed how the ions follow a strain.", "known_error": "It reads high. For about 35 chalcogenides, the value at 300 K was a median 1.3 times the measured one, and 1.1 to 2.1 for eight in ten. Such cells' Young's moduli average about 14% under the measured ones, so the speeds are probably a little low.", "longitudinal_and_transverse_speeds_km_per_s": [2.49, 1.36], "at_300_k_w_per_m_k": 0.29, "at_high_temperature_w_per_m_k": 0.29}, "thermodynamics": {"method": "Our harmonic sums over the same r²SCAN+rVV10 modes of our DFT code, at constant volume.", "known_error": "They weren't checked against measurements. They leave out anharmonicity, expansion, the glass transition and the configurational entropy.", "heat_capacity_j_per_g_k": {"100 K": 0.184, "150 K": 0.207, "200 K": 0.217, "250 K": 0.222, "300 K": 0.225, "400 K": 0.228, "500 K": 0.229, "600 K": 0.23}, "vibrational_entropy_at_300_k_j_per_k_and_mole_of_atoms": 46.5, "zero_point_energy_mev_per_atom": 20.2}, "vibrations": {"method": "Our sums over the same harmonic r²SCAN+rVV10 modes and Allen–Feldman diffusivities of our DFT code, with the cells pooled. A participation ratio is 1 where all atoms share a mode's energy equally.", "known_error": "They weren't checked against measurements. In four cells of various glasses, VASP's wavenumbers agreed within about 5 cm⁻¹ (root mean square). So small a cell describes the lowest band poorly, and overstates a localised mode's participation ratio.", "columns": ["per cent of the modes", "their mean diffusivity in mm²/s", "per cent of the conductivity at 300 K", "their mean participation ratio at Γ"], "by_wavenumber_per_cm": {"0 to 20": [2.5, 0.797, 15.6, 0.33], "20 to 40": [10.3, 0.298, 24.3, 0.46], "40 to 60": [15.1, 0.205, 24.4, 0.48], "60 to 80": [14.6, 0.152, 17.4, 0.47], "80 to 100": [9.9, 0.096, 7.4, 0.35], "100 to 120": [6.7, 0.054, 2.8, 0.22], "120 to 140": [7.7, 0.045, 2.7, 0.22], "140 to 160": [10.1, 0.038, 2.9, 0.21], "160 to 180": [8.3, 0.026, 1.6, 0.15], "180 to 200": [5.1, 0.013, 0.5, 0.08], "200 to 220": [4.6, 0.01, 0.3, 0.06], "220 to 240": [2.7, 0.005, 0.1, 0.04], "240 to 260": [1.5, 0.003, 0.0, 0.04], "260 to 280": [0.8, 0.001, 0.0, 0.03], "280 to 300": [0.1, 0.0, 0.0, 0.03]}}, "notes_on_the_results": {"remarks": ["2 of the 6 melts showed Bragg peaks at first, and ended amorphous only when cooled again, faster."]}, "run_times": ["r²SCAN+rVV10 relaxation, perturbation theory and Allen–Feldman sums in our DFT code, 6 runs (97 to 103 atoms): 901 to 3,240 s each on 16 vCPUs (AMD EPYC)."]}